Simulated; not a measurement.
{"formula": "K3GeSe3", "space_group": "C2/m", "property": "electronic permittivity and Born charges", "method": {"name": "HSE06 perturbation theory, with the ions held, on the structure from r²SCAN+rVV10", "program": "dft", "known_error": "In our tests of HSE06 on 19 crystals without moments, the electronic permittivity was typically 2% from the measured one, and at worst 35% too low."}, "notes": ["The indices and the reflectance, at normal incidence, hold well below the gap and above the vibrations, and the polarisability is by Clausius and Mossotti's relation. A single permittivity is a mean over directions, and the single index and the reflectance follow from the mean electronic permittivity. The principal indices are listed lowest first, and the birefringence is their spread.", "Tensors have x along a and y in the plane of a and b, and a Born tensor is that of the atom at its site's listed position, with a row for each direction of the field. An element's sites are numbered in the structure's order.", "The structure's stability wasn't tested in HSE06.", "The remaining notes are on the crystal's structure and ground state.", "The gap in r²SCAN+rVV10 is typically 20 to 30% too narrow, by our tests."], "caution": "Some of these results are doubtful; see the notes after them.", "values": {"electronic_permittivity": 4.02, "refractive_index": 2.01, "principal_refractive_indices": [1.992, 2.002, 2.023], "birefringence": 0.031, "reflectance_below_the_gap": 0.112, "electronic_polarisability_Å3_per_formula_unit": 25.8, "electronic_permittivity_tensor": [[4.05, 0, -0.04], [0, 3.97, 0], [-0.04, 0, 4.05]], "born_charges_e": [{"site": "K1", "mean": 1.1, "tensor": [[1.06, -0.35, 0.01], [-0.4, 1.35, 0.02], [-0.02, 0.1, 0.91]]}, {"site": "K2", "mean": 1.21, "tensor": [[1.06, 0, 0.18], [0, 1.27, 0], [0.09, 0, 1.3]]}, {"site": "K3", "mean": 1.21, "tensor": [[1.4, 0, -0.09], [0, 0.88, 0], [-0.11, 0, 1.35]]}, {"site": "Ge", "mean": 1.91, "tensor": [[2.04, 0, -0.13], [0, 2.08, 0], [-0.28, 0, 1.61]]}, {"site": "Se1", "mean": -1.79, "tensor": [[-2.57, 0, -0.26], [0, -1.35, 0], [-0.25, 0, -1.47]]}, {"site": "Se2", "mean": -1.82, "tensor": [[-1.5, -0.33, 0.15], [-0.33, -2.11, 0.53], [0.29, 0.69, -1.85]]}]}, "structure": {"cell": {"a": 9.008, "b": 12.758, "c": 8.384, "beta": 116.49}, "sites": [["K", "4e", 0.25, 0.25, 0], ["K", "4h", 0, 0.1617, 0.5], ["K", "4i", 0.2887, 0, 0.3189], ["Ge", "4i", 0.3835, 0, 0.8483], ["Se", "4i", 0.1286, 0, 0.8673], ["Se", "8j", 0.0986, 0.3484, 0.3032]], "relaxed_in": "r²SCAN+rVV10", "starting_structure": "a calculated one from the Materials Project"}, "ground_state": {"method": "r²SCAN+rVV10", "program": "dft", "energy_above_hull_meV_per_atom": 0, "magnetic_order": "none"}, "notes_on_the_results": {"notes": ["Those differ slightly, which adds to the error of any difference between the runs, and can by itself fail a check.", "The field's k-mesh was a little too coarse. So HSE06's response is corrected by two thirds of the change that r²SCAN shows from that mesh to a converged one, since HSE06's electronic permittivity changed by about that share in our tests. Uncorrected, the mean electronic permittivity is 3.97.", "The remaining notes are on the crystal's structure and ground state.", "Learned potentials relaxed some other structures of this formula and put them higher, and DFT didn't calculate them, so one may still be lower."]}, "run_times": {"this_property": ["HSE06 single point (14 atoms, 16 k-points): 21 s on 16 vCPUs (AMD EPYC).", "HSE06 DFPT permittivity and Born charges with their ground state (14 atoms, 16 k-points): 17 min on 32 vCPUs (AMD EPYC).", "r²SCAN DFPT permittivity and Born charges with their ground state (14 atoms, 16 k-points): 1.7 min on 16 vCPUs (AMD EPYC).", "r²SCAN DFPT permittivity and Born charges with their ground state (14 atoms, 36 k-points, further k-points of its own for the field's response): 30 s on 16 vCPUs (AMD EPYC).", "Together these used 9.7 vCPU-hours."]}}